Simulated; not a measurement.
{"formula": "MnRuPdGa", "space_group": "F-43m", "property": "orbital make-up of the electronic states", "method": {"name": "r²SCAN, with Löwdin's projections of the states", "program": "our DFT code", "known_error": "In our tests on 61 crystals, our DFT code and VASP agreed within 0.05 eV on a centre and 1 point on a share nine times in ten, but another choice of orbitals often changes a share by 10 to 60% of itself, and typically moves a centre by 0.1 eV, or by 0.3 for an early metal's d and 0.7 for a metal's p."}, "notes": ["Our DFT code projects the states on free atoms' orbitals, made orthogonal by Löwdin's method, and our own script averages over energy, so counts and shares are approximate.", "A shell's centre is the mean energy of the middle 80% of its filled states, over all its element's atoms, and its marks are the means around their 10% and 90% points. Its count includes its share of the bonds, so a formally empty shell has one too.", "Energies are from the Fermi level, and states are counted down to −12 eV, or −17 for Ga 4s and Ga 4p. A shell may have gaps between its marks, so its centre is a mean and needn't be a level. Weight in a distant band can pull a mark far out, and the centre too.", "Densities of states are of both spins, and are converged to about 5%, except beside narrow peaks and in dips. Those at the Fermi level are averaged over about 0.1 eV, so beside a steep edge they take in its tail.", "The rest of the states lies in shells that aren't named, such as most elements' outer s, or in no orbital, as between the atoms. Most metals' empty p shells aren't projected on, so their neighbours' counts and shares take in part of that weight.", "The remaining notes are on the crystal's structure and ground state.", "r²SCAN can give a metal moments that are too large, or that the real one lacks, and can choose the wrong order."], "caution": "The crystal's structure or ground state is in some doubt; see the notes after the results.", "structure": {"cell": {"a": 6.064}, "sites": [["Mn", "4a", 0, 0, 0], ["Ru", "4c", 0.25, 0.25, 0.25], ["Pd", "4d", 0.75, 0.75, 0.75], ["Ga", "4b", 0.5, 0.5, 0.5]], "relaxed_in": "r²SCAN", "starting_structure": "a calculated one from the Alexandria database"}, "values": {"filled_shells": {"Mn 3d": {"electrons_per_atom": 5.5, "centre_eV": -2.95, "lower_mark_eV": -4.8, "upper_mark_eV": -1.1}, "Ru 4d": {"electrons_per_atom": 7.6, "centre_eV": -2.16, "lower_mark_eV": -4.8, "upper_mark_eV": -0.6}, "Pd 4d": {"electrons_per_atom": 9.3, "centre_eV": -3.84, "lower_mark_eV": -5.3, "upper_mark_eV": -1.8}, "Ga 4s": {"electrons_per_atom": 1.2, "centre_eV": -7.27, "lower_mark_eV": -8.9, "upper_mark_eV": -2.2}, "Ga 4p": {"electrons_per_atom": 2.3, "centre_eV": -3.84, "lower_mark_eV": -6.0, "upper_mark_eV": -1.2}}, "states_at_the_fermi_level_per_eV_per_atom": 0.54, "mean_states_per_eV_per_atom_in_ranges_from_the_fermi_level": {"−1.5 to 0 eV": 0.76, "−0.3 to 0 eV": 0.69, "0 to 0.3 eV": 0.36, "0 to 1.5 eV": 0.45}, "shares_at_the_fermi_level_percent": {"Ru 4d": 56, "Mn 3d": 15, "Pd 4d": 15, "Ga 4p": 6, "Ga 4s": 1, "the rest": 6}, "states_at_the_fermi_level_per_eV_per_atom_of_its_element": {"Mn 3d": 0.34, "Ru 4d": 1.22, "Pd 4d": 0.33, "Ga 4s": 0.027, "Ga 4p": 0.14}}, "ground_state": {"method": "r²SCAN", "program": "our DFT code", "energy_above_hull_meV_per_atom": 43, "magnetic_order": "antiferromagnetic"}, "notes_on_the_results": {"notes": ["Within 1.5 eV of the Fermi level the density of states, per eV and atom and averaged over about 0.1 eV, is highest (1.30) at −1.35 eV. It stays above half of that from −2.88 to −0.83 eV, which reaches beyond those 1.5 eV. Within 1.5 eV of the Fermi level it is lowest (0.25) at +0.40 eV.", "The remaining notes are on the crystal's structure and ground state.", "In its magnetic order, a distortion shifts atoms by up to 0.01 Å, which is averaged out in the structure that is given."]}, "run_times": {"this_property": ["Our DFT code, r²SCAN single point with density of states (8 atoms, 10×10×10 k-mesh, 18×18×18 k-mesh for the density of states, spin-polarised): 68 s on 16 vCPUs (AMD EPYC)."]}}